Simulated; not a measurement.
{"formula": "Sc4RhAg2In", "space_group": "R-3m", "property": "electric field gradients and quadrupole couplings", "method": {"name": "r²SCAN", "program": "dft", "known_error": "In our tests on 74 crystals, 83 quadrupole couplings of various elements lay typically 10% from the measured ones, and within 25% four times in five, though small ones can be far off."}, "notes": ["The gradients are for atoms at rest. Vzz is the tensor's principal value of largest size. A coupling is the size of eQVzz/h, for the isotope's tabulated quadrupole moment Q (Stone, IAEA, INDC(NDS)-0833, 2021). A site's number counts its element's sites in the structure's order.", "Spin–orbit coupling is left out, which can move the gradients at and beside In. In our tests it moved some heavy elements' by next to nothing, and Bi's in Bi₂Se₃ by over half."], "caution": "Some of these results are doubtful; see the notes after them.", "values": {"sites": {"Sc1": {"Vzz_1e21_V_per_m2": -0.69, "asymmetry": 0.0, "isotope": "45Sc", "quadrupole_coupling_size_MHz": 3.69, "highest_NQR_line_MHz": 0.792}, "Sc2": {"Vzz_1e21_V_per_m2": 0.49, "asymmetry": 0.0, "isotope": "45Sc", "quadrupole_coupling_size_MHz": 2.59, "highest_NQR_line_MHz": 0.556}, "Rh": {"Vzz_1e21_V_per_m2": 5.65, "asymmetry": 0.0}, "Ag": {"Vzz_1e21_V_per_m2": -0.31, "asymmetry": 0.0}, "In": {"Vzz_1e21_V_per_m2": -4.74, "asymmetry": 0.0, "Vzz_axis": "along c (towards a neighbouring Sc)", "isotope": "115In", "quadrupole_coupling_size_MHz": 88.4, "highest_NQR_line_MHz": 14.7}}}, "structure": {"cell": {"a": 4.82, "c": 23.429}, "sites": [["Sc", "6c", 0, 0, 0.1142], ["Sc", "6c", 0, 0, 0.3678], ["Rh", "3a", 0, 0, 0], ["Ag", "6c", 0, 0, 0.2426], ["In", "3b", 0, 0, 0.5]], "relaxed_in": "r²SCAN", "starting_structure": "a calculated one from the Alexandria database"}, "ground_state": {"method": "r²SCAN", "program": "dft", "energy_above_hull_meV_per_atom": 17, "magnetic_order": "none"}, "notes_on_the_results": {"notes": ["By Löwdin's projections, In's p orbital along the axis of Vzz holds 1.06 electrons, and the two across it 1.01 each on average. These counts move charge from anions to cations, so they compare only between sites with like neighbours, and to about 0.03 electron. In our tests an imbalance of under 0.2 electron followed the gradient poorly.", "At Sc1, Sc2, Rh and Ag, a coarser mesh of k-points may change the gradient by up to a quarter, or by 0.04 × 10²¹ V/m² where it is small."]}, "run_times": {"this_property": ["r²SCAN single point with electric field gradients, 2 runs (8 atoms): 10 s (1,323 k-points) and 15 s (2,916 k-points) on 16 vCPUs (AMD EPYC).", "r²SCAN single point (8 atoms, 700 k-points): 22 s on 4 vCPUs (AMD EPYC).", "Together these used 8.1 vCPU-minutes."]}}